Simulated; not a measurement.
{"material": "amorphous SiO₂/largely crystalline HfO₂ with an oxide layer of 75% Th and 25% Ge", "family": "dipole layers between amorphous silica and largely crystalline hafnia", "design": {"dopant": "Ge", "codopant": "Th", "share": 75}, "added_cations_1e14_per_cm2": {"Ge": 1.81, "Th": 5.44}, "method": "Learned potentials made this structure. NEP89 quenched the two films, and PET-MAD relaxed them, and then, with every mass set to 25 u, melted the middle of the stack at 5000 K, held it at 3200 K for 4.5 ps, cooled it to 1400 K in 9 ps and then to 100 K, and relaxed it. r²SCAN at 500 eV (PAW, Γ point, dipole correction) then relaxed it for up to 12 steps, towards 0.12 eV/Å. Atoms tagged 0 stayed where the potentials put them, and those tagged 2 moved as one body. The undoped stacks' and crystalline oxides' values were calculated beforehand in the DFT code, with the same PAW files. A threshold shift is the vacuum step of a blank, which is the same stack with a layer of HfO₂, less this stack's.", "check_against_measurements": "This method missed its check: for six elements, differences between mean shifts were 0.32 V off, where 0.25 was allowed and predicting no change gives 0.44. That supports a large change's direction, and not its size. The other quantities are unchecked. No measured shift was compared for Ge. No measured shift was compared for Th.", "limits": "There is no silicon channel, gate metal or fixed charge, and the layer was put at the interface by hand. The potentials have no explicit long-range electrostatics. PET-MAD's energies favour large dipoles more than r²SCAN's do, so it probably exaggerates differences between layers. The slab's free faces can set its gap. The melt's height is fixed by an assumed volume for each oxide, which the added thickness mostly repeats.", "note": "This is one small glass. Its step scatters from glass to glass by 0.6 to 1.2 V, depending on the layer, so only the mean of many is a prediction. A state's shares are as the DFT code divides it among the atoms, and another division would give other shares.", "zero_of_the_shifts": "The blank only adds HfO₂ to HfO₂, which should shift nothing, yet its vacuum step lies 0.26 ± 0.05 V from that of the stack with no layer, for an unknown cause. So the zero of these shifts is unsure by about that much, and those from the blank were mostly more negative than the measured ones.", "threshold_shift_of_all_cells_V": {"mean": -0.305, "standard_error": 0.062, "cells": 126, "mean_from_the_stack_with_no_layer": -0.036}, "r2SCAN": {"vacuum_step_hafnia_less_silica_eV": -0.67, "slab_gap_eV": 4.064, "highest_filled_state_shares": {"O": 0.95, "Si": 0.0, "Hf": 0.04, "Ge": 0.01, "Th": 0.0}, "lowest_empty_state_shares": {"O": 0.55, "Si": 0.06, "Hf": 0.05, "Ge": 0.01, "Th": 0.33}, "threshold_shift_V": -0.625, "largest_force_left_eV_per_angstrom": 0.102, "dopants": {"Ge": {"effective_coordination_number": 4.76, "oxygen_bond_angstrom": 1.814, "share_of_its_oxygens_on_Si": 0.0, "share_of_its_oxygens_on_Hf": 0.7}, "Th": {"effective_coordination_number": 5.39, "oxygen_bond_angstrom": 2.322, "share_of_its_oxygens_on_Si": 0.41, "share_of_its_oxygens_on_Hf": 0.48}}, "Si_O_Si_bridges": 42, "oxygens_on_one_Si": 12, "O_O_bonds": 0}, "structure_from_the_learned_potentials": {"cell_angstrom": [10.5, 10.5, 30.0], "elements": "O O Si O O O O Si O O O Si O O O Si O Si Si O O O O O O O Si O Si Si O O O Si O O Si O Si O Si O O O O Si O O Si O Si O O O O Si O O Si O O Si Si O O Si Si O Si Si O O O O Hf O O O O O O O O O Hf Hf O Hf Hf O O Hf O Hf O O O Hf O Hf Hf O O O O O O Hf Hf O O O Hf Hf O O Hf O Hf O O Hf O O O Hf O O O O Hf Hf O Hf O O O Hf O O O O Hf Hf O O O O Ge Th Ge O O Th O Th Th O O Th O O Th O O O O O", "tags": "100010011000011001001011001001101010111110011001111100111000010011110011221211122212221211122112112121212221221112121211222212211112221121112121111111111111111111111111", "positions_angstrom": [[6.364, 9.05, 10.154], [10.329, 9.98, 5.68], [3.38, 1.358, 6.383], [6.757, 5.049, 8.577], [0.991, 9.425, 9.945], [6.169, 8.656, 5.88], [4.841, 9.188, 8.062], [2.1, 6.767, 12.733], [5.456, 4.695, 13.41], [3.032, 5.545, 5.455], [8.821, 7.913, 5.756], [7.364, 7.682, 6.423], [7.902, 3.769, 6.608], [8.142, 7.309, 10.677], [3.668, 2.102, 10.959], [0.332, 0.782, 6.498], [10.494, 8.426, 7.788], [4.238, 2.05, 9.436], [10.331, 9.633, 8.877], [9.469, 2.91, 8.604], [9.068, 7.784, 13.183], [4.723, 3.605, 9.204], [5.256, 5.638, 10.851], [5.392, 0.874, 9.543], [10.488, 4.592, 6.9], [1.016, 7.548, 5.489], [0.026, 3.232, 9.79], [3.54, 8.05, 6.117], [9.413, 3.357, 7.043], [5.169, 5.986, 12.455], [9.985, 7.16, 15.64], [0.295, 0.471, 8.102], [0.937, 1.988, 10.25], [10.304, 8.426, 6.158], [3.742, 6.598, 12.923], [1.853, 0.997, 6.063], [2.244, 9.218, 10.916], [6.459, 7.008, 12.789], [6.726, 0.651, 15.962], [8.361, 5.326, 12.39], [0.96, 1.186, 11.685], [9.912, 2.078, 6.176], [6.963, 6.157, 6.12], [6.91, 3.647, 10.756], [0.914, 4.526, 9.367], [3.625, 4.202, 6.221], [1.872, 6.428, 7.62], [2.059, 7.709, 11.412], [7.706, 8.398, 9.534], [3.741, 9.394, 10.35], [5.882, 4.517, 9.836], [2.074, 10.493, 11.936], [3.558, 1.579, 7.99], [3.666, 2.724, 5.531], [8.289, 2.798, 12.918], [5.067, 9.788, 9.526], [3.76, 0.918, 14.886], [4.324, 0.111, 5.916], [2.386, 6.914, 6.137], [5.187, 4.408, 6.588], [7.48, 7.823, 8.023], [8.032, 6.925, 12.259], [4.714, 9.126, 6.461], [2.556, 3.998, 7.444], [10.266, 9.655, 14.608], [10.322, 8.071, 14.363], [8.167, 3.83, 11.717], [1.415, 2.283, 12.806], [6.7, 4.818, 6.965], [1.29, 4.928, 7.856], [6.794, 6.772, 16.309], [8.845, 9.563, 9.492], [6.31, 5.749, 24.481], [1.06, 8.503, 22.72], [3.038, 3.333, 19.246], [1.052, 5.775, 22.529], [6.451, 1.866, 19.923], [0.51, 10.308, 18.734], [6.86, 1.788, 17.081], [4.564, 8.505, 22.709], [4.562, 0.53, 22.524], [6.31, 0.499, 24.476], [9.78, 7.107, 20.754], [2.807, 5.75, 24.475], [9.812, 9.623, 23.018], [8.058, 1.786, 24.113], [2.639, 4.587, 20.79], [8.059, 7.035, 24.11], [1.102, 0.798, 20.442], [4.426, 7.217, 18.542], [9.586, 1.871, 20.391], [4.56, 1.788, 24.107], [4.558, 3.254, 22.718], [4.729, 0.697, 20.291], [4.78, 4.416, 19.152], [9.81, 8.188, 24.545], [9.444, 2.834, 17.833], [7.976, 0.592, 20.43], [6.308, 8.19, 24.532], [4.726, 6.023, 20.352], [4.56, 7.04, 24.102], [7.767, 4.635, 18.714], [6.308, 2.94, 24.542], [1.138, 2.517, 19.268], [1.056, 3.251, 22.717], [9.807, 5.746, 24.481], [8.066, 8.5, 22.72], [6.508, 5.174, 15.184], [9.805, 4.37, 23.01], [9.806, 2.938, 24.538], [6.381, 4.786, 21.002], [9.72, 4.476, 20.861], [8.003, 5.884, 20.373], [2.806, 4.371, 23.01], [9.825, 9.883, 20.946], [2.813, 8.189, 24.532], [2.92, 8.515, 19.022], [9.813, 0.497, 24.49], [3.731, 0.447, 16.86], [6.432, 7.169, 20.118], [2.807, 2.939, 24.538], [2.813, 9.622, 23.007], [8.065, 0.524, 22.532], [4.561, 5.775, 22.525], [2.895, 7.06, 20.558], [1.058, 1.786, 24.11], [2.814, 0.498, 24.474], [2.604, 9.442, 17.202], [1.895, 1.749, 16.641], [6.311, 9.969, 20.932], [6.262, 3.282, 18.272], [6.31, 4.371, 23.012], [8.056, 3.246, 22.718], [1.057, 7.037, 24.109], [3.02, 1.765, 20.629], [5.731, 4.082, 16.5], [8.057, 5.774, 22.529], [1.07, 6.1, 20.408], [4.303, 1.895, 18.34], [2.626, 9.792, 20.672], [1.055, 0.528, 22.529], [0.315, 4.997, 18.791], [6.316, 9.623, 23.007], [9.824, 8.608, 19.361], [1.312, 5.37, 12.678], [9.911, 1.884, 14.833], [8.403, 4.663, 15.139], [8.212, 9.879, 18.809], [10.064, 3.371, 19.435], [3.796, 2.206, 13.259], [2.104, 3.478, 16.189], [8.2, 10.424, 15.92], [8.544, 7.219, 18.514], [8.62, 0.502, 13.601], [6.525, 1.099, 14.405], [10.175, 0.922, 16.857], [6.39, 8.267, 18.005], [1.036, 7.611, 18.894], [2.822, 3.638, 14.612], [10.452, 3.896, 13.728], [9.981, 0.618, 11.898], [9.65, 3.719, 11.052], [9.375, 5.551, 17.013], [2.753, 4.298, 17.517], [5.608, 10.06, 16.46], [0.543, 4.261, 15.846], [4.594, 9.84, 18.838], [1.318, 7.658, 13.849]]}, "structure_after_r2SCAN": {"cell_angstrom": [10.5, 10.5, 30.0], "elements": "O O Si O O O O Si O O O Si O O O Si O Si Si O O O O O O O Si O Si Si O O O Si O O Si O Si O Si O O O O Si O O Si O Si O O O O Si O O Si O O Si Si O O Si Si O Si Si O O O O Hf O O O O O O O O O Hf Hf O Hf Hf O O Hf O Hf O O O Hf O Hf Hf O O O O O O Hf Hf O O O Hf Hf O O Hf O Hf O O Hf O O O Hf O O O O Hf Hf O Hf O O O Hf O O O O Hf Hf O O O O Ge Th Ge O O Th O Th Th O O Th O O Th O O O O O", "tags": "100010011000011001001011001001101010111110011001111100111000010011110011221211122212221211122112112121212221221112121211222212211112221121112121111111111111111111111111", "positions_angstrom": [[6.352, 9.052, 10.144], [10.329, 9.98, 5.68], [3.38, 1.358, 6.383], [6.757, 5.049, 8.577], [0.98, 9.427, 9.95], [6.169, 8.656, 5.88], [4.841, 9.188, 8.062], [2.056, 6.793, 12.748], [5.409, 4.678, 13.355], [3.032, 5.545, 5.455], [8.821, 7.913, 5.756], [7.364, 7.682, 6.423], [7.902, 3.769, 6.608], [8.126, 7.304, 10.65], [3.694, 2.059, 10.961], [0.332, 0.782, 6.498], [10.494, 8.426, 7.788], [4.247, 2.046, 9.444], [10.331, 9.633, 8.877], [9.469, 2.91, 8.604], [9.016, 7.798, 13.137], [4.723, 3.605, 9.204], [5.208, 5.659, 10.827], [5.425, 0.881, 9.508], [10.488, 4.592, 6.9], [1.016, 7.548, 5.489], [0.02, 3.229, 9.794], [3.54, 8.05, 6.117], [9.413, 3.357, 7.043], [5.118, 5.998, 12.438], [9.845, 7.175, 15.609], [0.295, 0.471, 8.102], [0.945, 2.001, 10.262], [10.304, 8.426, 6.158], [3.703, 6.606, 12.945], [1.853, 0.997, 6.063], [2.235, 9.244, 10.925], [6.412, 7.021, 12.729], [6.515, 0.683, 15.963], [8.337, 5.332, 12.345], [0.992, 1.234, 11.724], [9.912, 2.078, 6.176], [6.963, 6.157, 6.12], [6.872, 3.654, 10.725], [0.899, 4.529, 9.366], [3.625, 4.202, 6.221], [1.872, 6.428, 7.62], [2.062, 7.74, 11.431], [7.698, 8.404, 9.526], [3.728, 9.439, 10.344], [5.852, 4.544, 9.824], [2.056, 10.502, 11.953], [3.558, 1.579, 7.99], [3.666, 2.724, 5.531], [8.165, 2.801, 12.886], [5.061, 9.804, 9.519], [3.538, 0.809, 14.872], [4.324, 0.111, 5.916], [2.386, 6.914, 6.137], [5.187, 4.408, 6.588], [7.48, 7.823, 8.023], [7.985, 6.926, 12.231], [4.714, 9.126, 6.461], [2.556, 3.998, 7.444], [10.122, 9.662, 14.622], [10.226, 8.08, 14.346], [8.111, 3.838, 11.692], [1.49, 2.35, 12.802], [6.7, 4.818, 6.965], [1.29, 4.928, 7.856], [6.439, 6.804, 16.172], [8.834, 9.574, 9.474], [5.916, 5.632, 24.425], [0.666, 8.386, 22.664], [2.621, 3.224, 19.221], [0.657, 5.658, 22.473], [6.04, 1.719, 19.973], [0.095, 10.195, 18.708], [6.517, 1.73, 17.171], [4.169, 8.387, 22.652], [4.168, 0.412, 22.467], [5.916, 0.381, 24.42], [9.402, 7.014, 20.725], [2.413, 5.633, 24.418], [9.418, 9.505, 22.962], [7.664, 1.668, 24.057], [2.274, 4.496, 20.757], [7.664, 6.917, 24.054], [0.676, 0.708, 20.393], [4.023, 7.155, 18.494], [9.028, 1.771, 20.134], [4.166, 1.67, 24.051], [4.164, 3.136, 22.662], [4.319, 0.567, 20.248], [4.394, 4.299, 19.17], [9.415, 8.07, 24.489], [9.428, 2.743, 17.502], [7.558, 0.41, 20.384], [5.913, 8.073, 24.476], [4.324, 5.929, 20.296], [4.165, 6.922, 24.046], [7.736, 4.227, 18.82], [5.913, 2.822, 24.486], [0.706, 2.458, 19.336], [0.661, 3.133, 22.661], [9.412, 5.628, 24.425], [7.671, 8.382, 22.664], [6.289, 5.117, 15.224], [9.411, 4.252, 22.954], [9.412, 2.82, 24.482], [6.038, 4.629, 20.921], [9.417, 4.37, 20.827], [7.673, 5.718, 20.348], [2.412, 4.254, 22.954], [9.422, 9.784, 20.889], [2.419, 8.072, 24.475], [2.499, 8.438, 18.935], [9.419, 0.38, 24.433], [3.518, 0.402, 16.85], [6.077, 6.981, 20.022], [2.413, 2.822, 24.481], [2.418, 9.505, 22.95], [7.671, 0.406, 22.476], [4.166, 5.657, 22.469], [2.491, 6.984, 20.483], [0.664, 1.669, 24.053], [2.42, 0.381, 24.418], [2.154, 9.575, 17.148], [1.824, 1.87, 16.637], [5.869, 9.804, 20.876], [5.93, 3.176, 18.398], [5.915, 4.254, 22.956], [7.662, 3.129, 22.662], [0.662, 6.919, 24.053], [2.62, 1.639, 20.583], [5.578, 4.095, 16.638], [7.663, 5.657, 22.472], [0.686, 5.975, 20.371], [3.987, 1.841, 18.352], [2.228, 9.684, 20.587], [0.661, 0.41, 22.472], [-0.004, 4.888, 18.754], [5.922, 9.505, 22.951], [9.421, 8.468, 19.307], [1.27, 5.398, 12.659], [9.886, 1.881, 14.696], [8.192, 4.666, 15.156], [7.743, 9.622, 18.805], [9.542, 3.283, 19.255], [3.891, 2.156, 13.34], [2.05, 3.588, 16.152], [8.042, 10.592, 15.859], [8.198, 6.991, 18.445], [8.5, 0.563, 13.586], [6.265, 1.225, 14.423], [10.239, 0.811, 16.711], [6.029, 8.144, 17.966], [0.634, 7.498, 18.788], [3.006, 3.654, 14.71], [10.413, 3.862, 13.63], [9.993, 0.728, 11.977], [9.607, 3.685, 11.048], [9.276, 5.485, 16.94], [2.438, 4.386, 17.584], [5.436, 10.018, 16.404], [0.529, 4.389, 15.666], [4.195, 9.761, 18.712], [1.237, 7.688, 13.845]]}, "run_times": ["melt and quench of 2 cells with the learned potential PET-MAD, 64 runs (168 atoms): 3,576 to 6,918 s each on 4 vCPUs (AMD EPYC, Intel Xeon).", "r²SCAN relaxation, 127 runs (168 atoms): 183 to 1,219 s each on 16 vCPUs (AMD EPYC, Intel Xeon).", "HSE06 single point, 4 runs (168 atoms): 518 to 1,259 s each on 16 vCPUs (AMD EPYC, Intel Xeon)."]}